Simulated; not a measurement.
{"material": "NaTa₀.₂₅Nb₀.₇₅O₃/KNbO₃ on SrTiO₃(001)", "family": "junctions of perovskite oxides", "design": {"substrate": "SrTiO3", "face": "001", "first": "NaTa0.25Nb0.75O3", "second": "KNbO3"}, "junction": "NaTa₀.₂₅Nb₀.₇₅O₃/KNbO₃ on SrTiO₃(001)", "structure": "perovskite", "substrate": "SrTiO₃", "face": "(001)", "method": {"program": "dft", "version": "0.2.0 for most permittivities and relaxations of superlattices", "settings": "PAW at 520 eV. Each layer is relaxed in r²SCAN as a strained bulk crystal. Its band edges are those of a dielectric-dependent hybrid, which is PBE0 with its share of exact exchange set once to the inverse of the layer's electronic permittivity in r²SCAN. r²SCAN adds the shifts from a finer k-mesh and from spin–orbit coupling. The potentials at the atoms of an r²SCAN superlattice line up the two layers, whose middles are held while the interfaces relax, and the barriers are the mean of its two interfaces'."}, "check_against_measurements": {"summary": "The barrier for holes was compared with five measured junctions (Schafranek et al., 2011; Treske et al., 2015; Baniecki et al., 2017; Kim et al., 2019; Hoffmann et al., 2026), which are too few for a verdict. Two of the five are photoemission values that their authors think 0.3 and 0.4 eV too small, and two more junctions were left out since laboratories disagree. Its mean error was 0.58 eV in a value, more than the measured values' mean size of 0.34 eV, and 0.43 eV in a change between two junctions, which beats predicting no change (0.73 eV) only through one of the five. Two barriers calculated as 1.1 eV were measured as 0.16 and 0.30 eV, and one calculated as −0.54 eV as 0.15 eV. HSE06, which hadn't been chosen beforehand, did better on the same five, with 0.37 eV in a value and 0.16 eV in a change. The barrier for electrons did worse than predicting no change, with a mean error of 1.2 eV on six junctions, whose values were derived from valence offsets and gaps, or from tunnelling fits that their authors call underestimates (Kim et al., 2017 and 2019; Cho et al., 2021). Alloys and the gaps are unchecked.", "properties": {"barrier for holes": {"bar": "missed, with too few cases, an error in a change of 0.43 eV, against a bar of 0.35 and 0.73 for predicting no change, and an error in a value of 0.58 eV, against a bar of 0.17", "least_change_taken_as_resolved": "0.75 eV"}}, "failed": {"barrier for electrons": "an error in a change of 0.83 eV, against a bar of 0.13 and 0.27 for predicting no change"}}, "warnings": "An alloy is one small ordered cell, the interfaces are undoped, and the atoms don't vibrate. Whether a layer could be grown, or would relax its strain, separate or take another structure, is untested. Each bulk layer keeps a centre of inversion, so a ferroelectric is calculated unpolarised. The superlattice's free planes can polarise. In five junctions with a titanate, barring their moves in the plane changed the r²SCAN line-up by up to 0.05 eV. Relaxed in the DFT code's r²SCAN, eleven alloys' lattice constants lay from 0.1% below to 0.8% above the interpolated ones, so an alloy's strains can be out by that much. Two B cations in equal amounts are in rock-salt order, whose gap may be far from a random alloy's. The layers share an AO plane at one interface and a BO₂ plane at the other, and the barriers are the mean of the two. Those planes leave no charge even where the cations' valences differ, so any electron gas is left out.", "definitions": "The barrier for electrons is the second layer's conduction edge less the first's, and that for holes is the first's valence edge less the second's. Of the four methods, the last is the result, and the only one that the check against measurements speaks of. The substrate only sets the lattice in the plane. Strain is positive under tension, against a lattice that in an alloy is interpolated linearly between calculated ones.", "barriers_from_the_first_layer_into_the_second_eV": {"r²SCAN": {"electrons": -0.408, "holes": -0.087}, "HSE06": {"electrons": -0.445, "holes": -0.078}, "dielectric-dependent hybrid": {"electrons": -0.467, "holes": -0.128}, "that hybrid with spin–orbit coupling": {"electrons": -0.494, "holes": -0.136}}, "calculated_alignment": "straddling (type I)", "layers": [{"material": "NaTa₀.₂₅Nb₀.₇₅O₃", "is_an_ordered_model_of_an_alloy": true, "strains_along_the_cell_vectors_in_the_plane_percent": [0.58, 0.58], "principal_strains_in_the_plane_percent": [0.58, 0.58], "strain_along_the_growth_percent": -0.08, "mean_bonds_A": {"Ta–O": 1.985, "Nb–O": 1.987}, "mean_B_O_B_angles_degrees": {"in the plane": 158.1, "across the plane": 157.1}, "electronic_permittivity_r2scan": 5.36, "share_of_exact_exchange": 0.187, "orbitals_of_the_edges_r2scan": {"valence": {"O 2p": 0.995}, "conduction": {"O 2p": 0.015, "Ta 5d": 0.018, "Nb 4d": 0.965}}, "gap_eV": {"r²SCAN": 2.498, "HSE06": 3.417, "dielectric-dependent hybrid": 3.623, "that hybrid with spin–orbit coupling": 3.614}, "structure_before_relaxing_A": {"symbols": ["O", "O", "O", "O", "O", "O", "O", "O", "O", "O", "O", "O", "Ta", "Nb", "Nb", "Nb", "Na", "Na", "Na", "Na"], "cell": [[5.524, 0.0, 0.0], [0.0, 5.524, 0.0], [0.0, 0.0, 7.738976]], "positions": [[1.2429, 1.5191, -0.193496], [4.0049, 1.2429, 0.193496], [1.5191, 4.2811, -0.193496], [4.2811, 4.0049, 0.193496], [0.276169, 0.0, 1.934744], [2.485831, 2.762, 1.934744], [1.2429, 1.5191, 4.062984], [4.0049, 1.2429, 3.675992], [1.5191, 4.2811, 4.062984], [4.2811, 4.0049, 3.675992], [-0.276169, 0.0, 5.804232], [3.038169, 2.762, 5.804232], [0.0, 0.0, 0.0], [2.762, 2.762, 0.0], [0.0, 0.0, 3.869488], [2.762, 2.762, 3.869488], [2.762, 0.0, 1.934744], [0.0, 2.762, 1.934744], [2.762, 0.0, 5.804232], [0.0, 2.762, 5.804232]]}, "structure_after_relaxing_A": {"symbols": ["O", "O", "O", "O", "O", "O", "O", "O", "O", "O", "O", "O", "Ta", "Nb", "Nb", "Nb", "Na", "Na", "Na", "Na"], "cell": [[5.524, 0.0, 0.0], [0.0, 5.524, 0.0], [0.000183, -0.000123, 7.760126]], "positions": [[1.200337, 1.557696, 7.481559], [3.964626, 1.202417, 0.278057], [1.559556, 4.32146, 7.482069], [4.323846, 3.966181, 0.278567], [0.387387, 0.069645, 1.939195], [2.374643, 2.831226, 1.939814], [1.196669, 1.563118, 4.157672], [3.958498, 1.198484, 3.602842], [1.565685, 4.325393, 4.157284], [4.327513, 3.960759, 3.602454], [5.136796, -0.069768, 5.820932], [3.14954, 2.692651, 5.820312], [-0.0, 0.0, 0.0], [2.762, 2.762, 0.0], [9.1e-05, -6.1e-05, 3.880063], [2.762091, 2.761939, 3.880063], [2.786452, -0.125237, 1.943157], [-0.025884, 2.638132, 1.943314], [2.737731, 0.125114, 5.816969], [0.026067, 2.885745, 5.816812]]}}, {"material": "KNbO₃", "is_an_ordered_model_of_an_alloy": false, "strains_along_the_cell_vectors_in_the_plane_percent": [-2.26, -2.26], "principal_strains_in_the_plane_percent": [-2.26, -2.26], "strain_along_the_growth_percent": 0.91, "mean_bonds_A": {"Nb–O": 1.974}, "mean_B_O_B_angles_degrees": {"in the plane": 179.7, "across the plane": 179.9}, "electronic_permittivity_r2scan": 5.63, "share_of_exact_exchange": 0.178, "orbitals_of_the_edges_r2scan": {"valence": {"O 2p": 0.999}, "conduction": {"Nb 4d": 1.0}}, "gap_eV": {"r²SCAN": 2.002, "HSE06": 2.894, "dielectric-dependent hybrid": 3.028, "that hybrid with spin–orbit coupling": 2.983}, "structure_before_relaxing_A": {"symbols": ["O", "O", "O", "O", "O", "O", "O", "O", "O", "O", "O", "O", "Nb", "Nb", "Nb", "Nb", "K", "K", "K", "K"], "cell": [[5.524, 0.0, 0.0], [0.0, 5.524, 0.0], [0.0, 0.0, 8.102603]], "positions": [[1.2429, 1.5191, -0.202594], [4.0049, 1.2429, 0.202594], [1.5191, 4.2811, -0.202594], [4.2811, 4.0049, 0.202594], [0.276161, 0.0, 2.025651], [2.485839, 2.762, 2.025651], [1.2429, 1.5191, 4.253895], [4.0049, 1.2429, 3.848708], [1.5191, 4.2811, 4.253895], [4.2811, 4.0049, 3.848708], [-0.276161, 0.0, 6.076952], [3.038161, 2.762, 6.076952], [0.0, 0.0, 0.0], [2.762, 2.762, 0.0], [0.0, 0.0, 4.051302], [2.762, 2.762, 4.051302], [2.762, 0.0, 2.025651], [0.0, 2.762, 2.025651], [2.762, 0.0, 6.076952], [0.0, 2.762, 6.076952]]}, "structure_after_relaxing_A": {"symbols": ["O", "O", "O", "O", "O", "O", "O", "O", "O", "O", "O", "O", "Nb", "Nb", "Nb", "Nb", "K", "K", "K", "K"], "cell": [[5.524, 0.0, 0.0], [0.0, 5.524, 0.0], [0.0, 0.0, 8.064634]], "positions": [[1.378053, 1.383935, 8.0637], [4.140053, 1.378065, 0.000934], [1.383947, 4.145935, 8.0637], [4.145947, 4.140065, 0.000934], [0.001094, 0.00026, 2.016159], [2.760906, 2.76226, 2.016159], [1.378053, 1.383935, 4.033251], [4.140053, 1.378065, 4.031383], [1.383947, 4.145935, 4.033251], [4.145947, 4.140065, 4.031383], [5.522906, -0.00026, 6.048476], [2.763094, 2.76174, 6.048476], [0.0, -0.0, 0.0], [2.762, 2.762, 0.0], [0.0, -0.0, 4.032317], [2.762, 2.762, 4.032317], [2.762119, 2.6e-05, 2.016159], [-0.000119, 2.762026, 2.016159], [2.761881, -2.6e-05, 6.048476], [0.000119, 2.761974, 6.048476]]}}], "superlattice": {"thicknesses_A": {"KNbO₃": 22.2, "NaTa₀.₂₅Nb₀.₇₅O₃": 25.2}, "atoms_held": [1, 3, 6, 8, 11, 14, 17, 20, 23, 26, 29, 31, 34, 36, 39, 42, 45, 48, 51, 53, 56, 59, 63, 66, 70, 73, 76, 79, 82, 85, 89, 92, 95, 98, 102, 105, 108, 111, 115, 118], "structure_before_relaxing_A": {"symbols": ["O", "O", "O", "O", "O", "O", "O", "O", "O", "O", "O", "O", "O", "O", "O", "O", "O", "O", "O", "O", "O", "O", "O", "O", "O", "O", "O", "O", "O", "O", "O", "O", "O", "Nb", "Nb", "Nb", "Nb", "Nb", "Nb", "Nb", "Nb", "Nb", "Nb", "Nb", "K", "K", "K", "K", "K", "K", "K", "K", "K", "K", "K", "O", "O", "O", "O", "O", "O", "O", "O", "O", "O", "O", "O", "O", "O", "O", "O", "O", "O", "O", "O", "O", "O", "O", "O", "O", "O", "O", "O", "O", "O", "O", "O", "O", "O", "O", "O", "O", "O", "O", "Ta", "Ta", "Ta", "Nb", "Nb", "Nb", "Nb", "Nb", "Nb", "Nb", "Nb", "Nb", "Nb", "Na", "Na", "Na", "Na", "Na", "Na", "Na", "Na", "Na", "Na", "Na", "Na", "Na"], "cell": [[5.524, 0.0, 0.0], [0.0, 5.524, 0.0], [0.000595, -0.0004, 47.398153]], "positions": [[1.378648, 1.383535, 47.397219], [1.378053, 1.383935, 8.0637], [1.378053, 1.383935, 16.128334], [4.140053, 1.378065, 8.065568], [4.140053, 1.378065, 16.130202], [1.384542, 4.145535, 47.397219], [1.383947, 4.145935, 8.0637], [1.383947, 4.145935, 16.128334], [4.145947, 4.140065, 8.065568], [4.145947, 4.140065, 16.130202], [0.001094, 0.00026, 2.016159], [0.001094, 0.00026, 10.080793], [0.001094, 0.00026, 18.145427], [2.760906, 2.76226, 2.016159], [2.760906, 2.76226, 10.080793], [2.760906, 2.76226, 18.145427], [1.378053, 1.383935, 4.033251], [1.378053, 1.383935, 12.097885], [1.378053, 1.383935, 20.162519], [4.140053, 1.378065, 4.031383], [4.140053, 1.378065, 12.096017], [4.140053, 1.378065, 20.160651], [1.383947, 4.145935, 4.033251], [1.383947, 4.145935, 12.097885], [1.383947, 4.145935, 20.162519], [4.145947, 4.140065, 4.031383], [4.145947, 4.140065, 12.096017], [4.145947, 4.140065, 20.160651], [5.522906, 5.52374, 6.048476], [5.522906, 5.52374, 14.11311], [2.763094, 2.76174, 6.048476], [2.763094, 2.76174, 14.11311], [2.763094, 2.76174, 22.177744], [0.0, 0.0, -0.0], [5.524, 0.0, 8.064634], [5.524, 0.0, 16.129268], [2.762, 2.762, 8.064634], [2.762, 2.762, 16.129268], [5.524, 0.0, 4.032317], [5.524, 0.0, 12.096951], [5.524, 0.0, 20.161585], [2.762, 2.762, 4.032317], [2.762, 2.762, 12.096951], [2.762, 2.762, 20.161585], [2.762119, 2.6e-05, 2.016159], [2.762119, 2.6e-05, 10.080793], [2.762119, 2.6e-05, 18.145427], [5.523881, 2.762026, 2.016159], [5.523881, 2.762026, 10.080793], [5.523881, 2.762026, 18.145427], [2.761881, -2.6e-05, 6.048476], [2.761881, -2.6e-05, 14.11311], [0.000119, 2.761974, 6.048476], [5.524119, 2.761974, 14.11311], [5.524119, 2.761974, 22.177744], [1.2002, 1.557788, 23.839208], [1.200383, 1.557665, 31.599334], [1.200566, 1.557542, 39.35946], [3.964672, 1.202386, 24.395832], [3.964855, 1.202263, 32.155958], [3.965038, 1.20214, 39.916084], [3.964626, 1.202417, 0.278057], [1.559419, 4.321552, 23.839718], [1.559602, 4.321429, 31.599844], [1.559785, 4.321306, 39.35997], [4.323892, 3.96615, 24.396342], [4.324075, 3.966027, 32.156468], [4.324258, 3.965904, 39.916594], [4.323846, 3.966181, 0.278567], [0.387433, 0.069614, 26.05697], [0.387616, 0.069491, 33.817096], [0.387799, 0.069368, 41.577222], [2.374689, 2.831195, 26.057589], [2.374872, 2.831072, 33.817715], [2.375055, 2.830949, 41.577841], [1.196715, 1.563087, 28.275447], [1.196898, 1.562964, 36.035573], [1.197081, 1.562841, 43.795699], [3.958544, 1.198453, 27.720617], [3.958727, 1.19833, 35.480743], [3.95891, 1.198207, 43.240869], [1.565731, 4.325362, 28.275059], [1.565914, 4.325239, 36.035185], [1.566097, 4.325116, 43.795311], [4.327559, 3.960728, 27.720229], [4.327742, 3.960605, 35.480355], [4.327925, 3.960482, 43.240481], [5.136659, 5.454324, 22.178581], [5.136842, 5.454201, 29.938707], [5.137025, 5.454078, 37.698833], [5.137208, 5.453955, 45.458959], [3.149586, 2.69262, 29.938087], [3.149769, 2.692497, 37.698213], [3.149952, 2.692374, 45.458339], [5.524046, -3.1e-05, 24.117775], [5.524229, -0.000154, 31.877901], [5.524412, -0.000277, 39.638027], [2.762046, 2.761969, 24.117775], [2.762229, 2.761846, 31.877901], [2.762412, 2.761723, 39.638027], [2.762, 2.762, -0.0], [5.524137, -9.2e-05, 27.997838], [5.52432, -0.000215, 35.757964], [5.524503, -0.000338, 43.51809], [2.762137, 2.761908, 27.997838], [2.76232, 2.761785, 35.757964], [2.762503, 2.761662, 43.51809], [2.786498, 5.398732, 26.060932], [2.786681, 5.398609, 33.821058], [2.786864, 5.398486, 41.581184], [5.498162, 2.638101, 26.061089], [5.498345, 2.637978, 33.821215], [5.498528, 2.637855, 41.581341], [2.737594, 0.125206, 22.174618], [2.737777, 0.125083, 29.934744], [2.73796, 0.12496, 37.69487], [2.738143, 0.124837, 45.454996], [0.026113, 2.885714, 29.934587], [0.026296, 2.885591, 37.694713], [0.026479, 2.885468, 45.454839]]}, "structure_after_relaxing_A": {"symbols": ["O", "O", "O", "O", "O", "O", "O", "O", "O", "O", "O", "O", "O", "O", "O", "O", "O", "O", "O", "O", "O", "O", "O", "O", "O", "O", "O", "O", "O", "O", "O", "O", "O", "Nb", "Nb", "Nb", "Nb", "Nb", "Nb", "Nb", "Nb", "Nb", "Nb", "Nb", "K", "K", "K", "K", "K", "K", "K", "K", "K", "K", "K", "O", "O", "O", "O", "O", "O", "O", "O", "O", "O", "O", "O", "O", "O", "O", "O", "O", "O", "O", "O", "O", "O", "O", "O", "O", "O", "O", "O", "O", "O", "O", "O", "O", "O", "O", "O", "O", "O", "O", "Ta", "Ta", "Ta", "Nb", "Nb", "Nb", "Nb", "Nb", "Nb", "Nb", "Nb", "Nb", "Nb", "Na", "Na", "Na", "Na", "Na", "Na", "Na", "Na", "Na", "Na", "Na", "Na", "Na"], "cell": [[5.524, 0.0, 0.0], [0.0, 5.524, 0.0], [0.000595, -0.0004, 47.398153]], "positions": [[1.251193, 1.491805, 47.255704], [1.378053, 1.383935, 8.0637], [1.357459, 1.385216, 16.115425], [4.140053, 1.378065, 8.065568], [4.109817, 1.354095, 16.13518], [1.513071, 4.253732, 47.256719], [1.383947, 4.145935, 8.0637], [1.351205, 4.122764, 16.109397], [4.145947, 4.140065, 8.065568], [4.126577, 4.142577, 16.136797], [0.063137, 0.00216, 2.023642], [0.001094, 0.00026, 10.080793], [0.031788, 5.513588, 18.138991], [2.700061, 2.763409, 2.023977], [2.760906, 2.76226, 10.080793], [2.72232, 2.758669, 18.131521], [1.372674, 1.400836, 4.064387], [1.378053, 1.383935, 12.097885], [1.464315, 1.282835, 20.223735], [4.163311, 1.413566, 4.017669], [4.140053, 1.378065, 12.096017], [4.183902, 1.405076, 20.070642], [1.388904, 4.162006, 4.064022], [1.383947, 4.145935, 12.097885], [1.335713, 4.079606, 20.205821], [4.122346, 4.176383, 4.017411], [4.145947, 4.140065, 12.096017], [4.116227, 4.16005, 20.125002], [5.513082, 0.001927, 6.052571], [5.522906, 5.52374, 14.11311], [2.773496, 2.764082, 6.052558], [2.763094, 2.76174, 14.11311], [2.872277, 2.676854, 22.129628], [5.50057, 0.069875, 0.004906], [5.524, 0.0, 8.064634], [0.040306, 0.022085, 16.116513], [2.762, 2.762, 8.064634], [2.797687, 2.78433, 16.130874], [0.004912, 5.472312, 4.037454], [5.524, -0.0, 12.096951], [5.517467, 0.073671, 20.136476], [2.760878, 2.710257, 4.037532], [2.762, 2.762, 12.096951], [2.761895, 2.832879, 20.156447], [2.757944, 5.512717, 2.044839], [2.762119, 2.6e-05, 10.080793], [2.771656, 0.019455, 18.13531], [0.00588, 2.750747, 2.045145], [5.523881, 2.762026, 10.080793], [0.003137, 2.784343, 18.12932], [2.762899, 5.51425, 6.055802], [2.761881, -2.6e-05, 14.11311], [5.524278, 2.752233, 6.05586], [5.524119, 2.761974, 14.11311], [0.004499, 2.805021, 22.116162], [1.240459, 1.55586, 24.063775], [1.200383, 1.557665, 31.599334], [1.175985, 1.596473, 39.35756], [3.988637, 1.205528, 24.293385], [3.964855, 1.202263, 32.155958], [3.939107, 1.192694, 39.910298], [3.983481, 1.210541, 0.099686], [1.632648, 4.378135, 23.894728], [1.559602, 4.321429, 31.599844], [1.5878, 4.362072, 39.358104], [4.374555, 3.942275, 24.283354], [4.324075, 3.966027, 32.156468], [4.354043, 3.954552, 39.917405], [4.303511, 3.972702, 0.101284], [0.315233, 5.477197, 26.070847], [0.387616, 0.069491, 33.817096], [0.37463, 0.119203, 41.566544], [2.477934, 2.86308, 26.068411], [2.374872, 2.831072, 33.817715], [2.388822, 2.874399, 41.567838], [1.157332, 1.588853, 28.223807], [1.196898, 1.562964, 36.035573], [1.119177, 1.657761, 43.748044], [3.907664, 1.131488, 27.730985], [3.958727, 1.19833, 35.480743], [3.896716, 1.172355, 43.261105], [1.630773, 4.3565, 28.291724], [1.565914, 4.325239, 36.035185], [1.644064, 4.419553, 43.743956], [4.411267, 3.878509, 27.805578], [4.327742, 3.960605, 35.480355], [4.390119, 3.935361, 43.259631], [5.365878, 0.018788, 22.145135], [5.147818, 5.448469, 29.942246], [5.137025, 5.454078, 37.698833], [5.246745, 5.482837, 45.448593], [3.142263, 2.644546, 29.946717], [3.149769, 2.692497, 37.698213], [3.042272, 2.72422, 45.449225], [5.500809, 0.046848, 24.120207], [5.524229, -0.000154, 31.877901], [0.015558, 5.434939, 39.634703], [2.736445, 2.844122, 24.122852], [2.762229, 2.761846, 31.877901], [2.746302, 2.669888, 39.634388], [2.786389, 2.831886, 0.005378], [5.481485, 0.143038, 28.003342], [5.52432, -0.000215, 35.757964], [0.045725, 5.38591, 43.498831], [2.803735, 2.919861, 28.022615], [2.76232, 2.761785, 35.757964], [2.718759, 2.622792, 43.500038], [2.686038, 0.06592, 26.00472], [2.786681, 5.398609, 33.821058], [2.808991, 5.29082, 41.574702], [0.044382, 2.795936, 26.049887], [5.498345, 2.637978, 33.821215], [5.477713, 2.538207, 41.577478], [2.759246, 0.155543, 22.127215], [2.726438, 0.202593, 29.946412], [2.73796, 0.12496, 37.69487], [2.798172, 0.047191, 45.499437], [0.041745, 2.952987, 29.930856], [0.026296, 2.885591, 37.694713], [5.490381, 2.811768, 45.500585]]}}, "run_times": ["r²SCAN relaxation of a strained layer in the DFT code, 4 runs (20 atoms): 18 to 77 s each on 16 vCPUs (AMD EPYC).", "r²SCAN bands and permittivity of a strained layer in the DFT code, 2 runs (20 atoms): 104 to 156 s each on 16 vCPUs (Intel Xeon).", "r²SCAN, HSE06, dielectric-dependent hybrid and spin–orbit levels of a strained layer in the DFT code, 2 runs (20 atoms): 104 to 191 s each on 16 vCPUs (AMD EPYC, Intel Xeon).", "r²SCAN relaxation of the superlattice (120 atoms): 240 s on 16 vCPUs (AMD EPYC).", "r²SCAN relaxation of the superlattice (120 atoms): 258 s on 16 vCPUs (Intel Xeon)."]}